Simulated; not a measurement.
{"formula": "Li4GaSbO6", "space_group": "C2", "property": "refractive index and optical absorption", "method": {"name": "r²SCAN by independent particles, moved to HSE06's gap, without excitons, local fields, phonons or spin–orbit coupling", "program": "dft", "known_error": "In our tests on 54 crystals with direct gaps over 1.2 eV, it missed the refractive index measured below the gap by 3% on average, while Abbe numbers were about a quarter too high, and absorption near the edge was often only half the measured."}, "notes": ["If p, d or f levels of Sb form a band edge, spin–orbit coupling mixes them, which can brighten a weak or forbidden transition, though not one that parity forbids, and can shrink the spread between polarisations.", "The remaining notes are on the crystal's structure and ground state.", "The gap in r²SCAN is typically 20 to 30% too narrow, by our tests."], "structure": {"cell": {"a": 5.128, "b": 8.858, "c": 5.135, "beta": 109.62}, "sites": [["Li", "2a", 0, 0, 0], ["Li", "2a", 0, 0.3191, 0], ["Li", "2a", 0, 0.6714, 0], ["Li", "2b", 0, 0.1612, 0.5], ["Ga", "2b", 0, 0.8294, 0.5], ["Sb", "2b", 0, 0.4948, 0.5], ["O", "4c", 0.222, 0.6611, 0.7324], ["O", "4c", 0.2447, 0.4848, 0.2722], ["O", "4c", 0.2466, 0.8392, 0.2697]], "relaxed_in": "r²SCAN", "starting_structure": "a calculated one from the Open Quantum Materials Database"}, "values": {"refractive_index_at_long_wavelengths": 1.8, "electronic_permittivity": 3.22, "refractive_index_at_589_nm": 1.82, "refractive_index_at_589_nm_by_polarisation": {"perpendicular to the ab plane": 1.79, "along b": 1.83, "along a": 1.83}, "birefringence_at_long_wavelengths": 0.035, "birefringence_at_589_nm": 0.036, "abbe_number": 53, "onset_of_direct_absorption_at_1_per_μm_eV": 5.85, "onset_above_band_gap_eV": 0.24, "onset_of_direct_absorption_at_10_per_μm_eV": 6.27, "direct_absorption_at_589_nm_per_μm": 0, "efficiency_of_an_ideal_solar_cell_0.5_μm_thick_by_direct_absorption_percent": 0.0}, "ground_state": {"method": "r²SCAN", "program": "dft", "energy_above_hull_meV_per_atom": 0, "magnetic_order": "none"}, "notes_on_the_results": {"notes": ["Every transition is moved up by 1.07 eV, which makes the least direct gap 5.76 eV, as in HSE06. The band gap in HSE06 is 5.61 eV, and without phonons nothing is absorbed between the two.", "The transition across r²SCAN's least direct gap, at Γ, is weak: its Kane energy 2|p|²/m is 0.85 eV, as a mean over polarisations. The first transition at that point whose mean Kane energy is 1 eV or more lies 0.24 eV higher.", "Some polarisation reaches 1 per μm at 5.77 eV, and at 5.97 eV all of them do, a spread of 0.20 eV. The first polarisation lies at 35° from c and the last along b, 90° apart.", "Up to 13 eV, the mean ε₂, smoothed by 0.1 eV, has peaks of 2.1 at 7.2 eV and 5.7 at 10.9 eV.", "The onsets share the error of HSE06's gap. In our tests on crystals other than halides to which it gave 4 to 6 eV, HSE06 missed 14 measured band gaps by 0.4 eV on average, nearly always too narrow, and 28 edges of absorption by as much, either way."]}, "run_times": {"this_property": ["HSE06 single point with band energies (12 atoms, 60 k-points, bands at 5 k-points): 21 s on 16 vCPUs (Intel Xeon).", "r²SCAN single point with independent-particle optics (12 atoms, 160 k-points, 80-point k-mesh for the optics, 67 bands, k·p interpolation between the k-points): 44 s on 4 vCPUs (Intel Xeon).", "r²SCAN single point with independent-particle optics (12 atoms, 160 k-points, 1 k-point for the optics, 20 empty bands): 25 s on 4 vCPUs (Intel Xeon).", "Together these used 10 vCPU-minutes."]}}